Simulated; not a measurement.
{"formula": "SrCaP2", "space_group": "P-62m", "property": "point defect", "of": {"defect": "Se on P's site", "site": ["P", "4h", "1/3", "2/3", 0.3093]}, "method": {"name": "DD-RSH-CAM supercell at one k-point, with the atoms held where r²SCAN+rVV10 left them after a search in PBEsol, and corrected for its size", "program": "VASP 6.6.1, with our DFT code for the band gap and the permittivities, and pydefect 0.10.1 for the correction", "known_error": "Seventeen donors' levels were 0.19 eV from measured ones on average, but the six deeper than 0.1 eV were 0.4 off and the worst 1.7."}, "notes": ["Charges from +1 to −1 were calculated, in a supercell of 48 atoms whose images lie 9.8 Å apart. There, at one mean-value k-point, away from Γ, VASP relaxed eleven defect structures with PBEsol, and then, with r²SCAN+rVV10, the best at each charge that the defect held. A relaxation stops, often at its first step in the second functional, once it is predicted to gain under 4 meV more in the first or 8 meV in the second, and that gain is counted. One that runs out of steps may have up to 50 meV left. The size correction (after Kumagai and Oba) uses a static permittivity of 9.7 to 14.4 by axis. Of two sites it is on the one that is lowest at a charge of +1, by 0.04 eV in PBEsol. Its other charges were started only there, and on another site its levels may differ.", "VASP then ran DD-RSH-CAM on four of the defect's structures and on the perfect cell, with the atoms held. Those are the states that were stable in r²SCAN or might become so, and the hybrid hasn't tested any other charge. The valence-band top is the perfect cell's highest level, moved by r²SCAN's step from its k-point to the true top, and the gap of 1.3 eV is DD-RSH-CAM's by our DFT code. DD-RSH-CAM's share of exact exchange falls from 100% at short range to 14% at long range, which is the inverse of the crystal's electronic permittivity, and is half way between at 0.4 Å.", "Only the nearest neighbours are listed, so longer bonds may be left out."], "caution": "The crystal's structure or ground state is in some doubt; see the notes after the results.", "values": {"host_band_gap_eV": 1.35, "stable_charges": [1, 0, -1], "transition_levels": [{"charges": "+1/0", "above_valence_band_eV": 0.32, "below_conduction_band_eV": 1.02}, {"charges": "0/-1", "above_valence_band_eV": 0.61, "below_conduction_band_eV": 0.73}]}, "structure": {"cell": {"a": 7.794, "c": 5.924}, "sites": [["Sr", "3f", 0.3618, 0, 0], ["Ca", "3g", 0.6927, 0, 0.5], ["P", "2e", 0, 0, 0.194], ["P", "4h", "1/3", "2/3", 0.3093]], "relaxed_in": "r²SCAN+rVV10", "starting_structure": "a calculated one, made by putting other elements into a structure from the Materials Project or the Crystallography Open Database and relaxing it with the learned potential PET-OMat"}, "ground_state": {"method": "r²SCAN+rVV10", "program": "our DFT code", "energy_above_hull_meV_per_atom": 0, "magnetic_order": "none"}, "notes_on_the_results": {"notes": ["As the Fermi level rises through the gap, the defect's charge goes from +1 to 0, then −1. (+1/0) lies 0.32 eV above the valence-band top and 1.02 eV below the conduction-band bottom. (0/−1) lies 0.61 eV above the valence-band top and 0.73 eV below the conduction-band bottom.", "Counting from the valence-band top, the study from r²SCAN+rVV10's energies, in HSE06's gap of 1.1 eV, has (+1/0) at 0.10 eV; (0/−1) at 0.47 eV. That puts (+1/0) 1.03 eV and (0/−1) 0.67 eV below HSE06's conduction-band bottom.", "At a charge of +1, it has 1 P at 2.31 Å, where P had 1 P at 2.26 Å. At a charge of 0, with one unpaired electron and 72% of the atoms' spin on one P and one Se, it has 1 P at 2.65 Å, 3 Ca at 3.00 Å and 3 Sr at 3.05 Å, where P had 1 P at 2.26 Å, 3 Ca at 2.93 Å and 3 Sr at 3.10 Å. At a charge of −1, it has 3 Ca at 2.97 Å, 3 Sr at 2.97 Å and 2 P at 3.03 to 3.24 Å, where P had 1 P at 2.26 Å, 3 Ca at 2.93 Å and 3 Sr at 3.10 Å, and lies 0.4 Å off the site.", "The remaining notes are on the crystal's structure and ground state.", "At its size, the gap in r²SCAN+rVV10 is typically 20 to 40% too narrow, by our tests, and can be under half the real one."]}, "run_times": {"this_property": ["Our DFT code, r²SCAN DFPT permittivity and Born charges with their ground state (12 atoms, 96 k-points, further k-points of its own for the field's response): 45 s on 16 vCPUs (AMD EPYC).", "Our DFT code, RPA@r²SCAN dielectric matrix at one q-point with its ground state (12 atoms, 2 k-points, 1,300 empty bands, 150 eV screening cutoff): 28 s on 16 vCPUs (Intel Xeon).", "Our DFT code, DD-RSH-CAM single point (12 atoms, 80 k-points): 60 s on 16 vCPUs (Intel Xeon).", "Our DFT code, DD-RSH-CAM's screened stand-in single point with band energies (12 atoms, 80 k-points, bands at 6 k-points): 2.1 min on 16 vCPUs (Intel Xeon).", "Our DFT code, r²SCAN single point, 2 runs (12 atoms): 8 s (36 k-points) and 18 s (175 k-points) on 4 vCPUs (AMD EPYC).", "Our DFT code, r²SCAN single point with band energies (12 atoms, 96 k-points, bands at 65 k-points): 12 s on 16 vCPUs (AMD EPYC).", "Our DFT code, r²SCAN single point with band energies, 2 runs (12 atoms, 96 k-points): 12 s (bands at 6 k-points) and 19 s (bands at 22 k-points) on 4 vCPUs (AMD EPYC).", "Our DFT code, HSE06 single point with band energies (12 atoms, 80 k-points, bands at 6 k-points): 1.9 min on 16 vCPUs (Intel Xeon).", "Our DFT code, r²SCAN single point with band energies (12 atoms, 80 k-points, bands at 4 k-points): 12 s on 4 vCPUs (Intel Xeon).", "Our DFT code, r²SCAN DFPT Γ-point phonons, permittivity and Born charges with their ground state (12 atoms, 96 k-points, further k-points of its own for the field's response): 1.7 min on 16 vCPUs (Intel Xeon).", "pydefect, finite-size charge corrections, 24 runs: 2 to 4 s each on 4 vCPUs, summing to 63 s.", "Its runs, timed or not, include those on the perfect crystal, and the semilocal search for the defect's structures."]}}